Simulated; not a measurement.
{"formula": "Sr2MgReO6", "space_group": "C2/m", "property": "band gap", "method": {"name": "HSE06, without phonons or spin–orbit coupling", "program": "dft", "known_error": "In our one test on a magnet of a 4d or 5d metal HSE06's gap was about 2 eV wider than the measured one, and in 44 magnetic insulators of 3d metals it missed by 0.7 eV on average."}, "notes": ["The least direct gap is taken within one spin.", "HSE06's band edges were sought on its k-mesh, at points where the ground state's bands lie at or near their edges, and where its own levels pointed to a narrower gap. So a place that symmetry doesn't fix is usually taken from those bands, and is only rough.", "HSE06 with spin–orbit coupling isn't set up here for magnets.", "Spin–orbit coupling, which is left out, may change this gap.", "An atomic sphere holds only a third to three quarters of a 4d or 5d ion's spin.", "Coordinates of k are in the reciprocal axes of the conventional cell.", "The remaining notes are on the crystal's structure and ground state.", "Without a U, r²SCAN can turn an insulating oxide or halide with moments into a metal.", "The magnetic orders were compared without spin–orbit coupling, which is strong on Re, and can change which is lowest.", "r²SCAN can give a metal moments that are too large, or that the real one lacks, and can choose the wrong order."], "caution": "Some of these results are doubtful; see the notes after them.", "values": {"band_gap_eV": 0.94, "gap_type": "indirect", "valence_top_at": "near k = (0.75, 0.25, −0.75)", "conduction_bottom_at": "Γ", "least_direct_gap_eV": 1.26, "least_direct_gap_at": "near k = (0.07, 0.15, −0.44)", "band_gap_with_spin_orbit_eV": null, "sizes_of_the_largest_moments_within_atomic_spheres_μB": {"Re": 0.45}}, "structure": {"cell": {"a": 9.651, "b": 5.559, "c": 5.601, "beta": 125.41}, "sites": [["Sr", "4i", 0.2499, 0, 0.749], ["Mg", "2a", 0, 0, 0], ["Re", "2d", 0, 0.5, 0.5], ["O", "4i", 0.2586, 0, 0.2182], ["O", "8j", 0.0206, 0.2582, 0.2795]], "relaxed_in": "r²SCAN", "starting_structure": "a measured one from the Crystallography Open Database"}, "ground_state": {"method": "r²SCAN", "program": "dft", "energy_above_hull_meV_per_atom": 0, "band_gap_eV": 0.0, "band_gap_with_spin_orbit_eV": 0.0, "magnetic_order": "ferromagnetic"}, "notes_on_the_results": {"notes": ["Both edges belong to the majority spin.", "HSE06's state is the lower of two that were found with the d or f orbitals filled differently, by 2 meV per atom.", "HSE06 can hold up moments and open a false gap in a compound of a 4d or 5d metal that is really a metal, as many ruthenates and molybdates are.", "The structure was relaxed as a metal's, since r²SCAN leaves it no gap.", "The remaining notes are on the crystal's structure and ground state.", "The crystal's relaxation began in space group I4/mmm with 10 atoms in the primitive cell, and didn't keep that symmetry.", "The ground state's Fermi level lies about 0.5 eV above a gap of about 1.9 eV, with 1 electron between them for every 10 atoms."]}, "run_times": {"this_property": ["HSE06 single point with band energies (10 atoms, 5×5×5 k-mesh, bands at 13 k-points, spin-polarised): 65 s on 16 vCPUs (AMD EPYC).", "PBEsol+U single point (10 atoms, 3×3×3 k-mesh, spin-polarised): 10 s on 4 vCPUs (AMD EPYC).", "PBEsol+U search for the lowest filling of the orbitals (10 atoms, 3×3×3 k-mesh, spin-polarised, light settings): 66 s on 4 vCPUs (AMD EPYC).", "PBEsol+U single point (10 atoms, 3×3×3 k-mesh, spin-polarised): 10 s on 4 vCPUs (AMD EPYC).", "HSE06 single point with band energies, 4 runs (10 atoms, 5×5×5 k-mesh, spin-polarised): from 4.7 min (bands at 7 k-points) to 7.2 min (bands at 15 k-points) on 16 vCPUs (AMD EPYC), summing to 23 min.", "Together these used 6.4 vCPU-hours."]}}